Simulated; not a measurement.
{"formula": "Fe(TeO3)F", "space_group": "P2_1/c", "property": "orbital make-up of the electronic states", "method": {"name": "r²SCAN+U (U = 2.5 eV on Fe), with Löwdin's projections of the states", "program": "our DFT code", "known_error": "In our tests on eleven compounds of Cr to Ni, VASP's U, which acts on other orbitals than our DFT code's, gave the d states 1 to 9 points more of the valence edge, in one made the lowest empty state another band's, and moved the d states' centre up by up to 0.4 eV and the anion's p down by up to 0.6 in the five where those were compared, while another choice of orbitals often changes a share by 10 to 60% of itself."}, "notes": ["Our DFT code projects the states on free atoms' orbitals, made orthogonal by Löwdin's method, and our own script averages over energy, so counts and shares are approximate.", "A shell's centre is the mean energy of the middle 80% of its filled states, over all its element's atoms, and its marks are the means around their 10% and 90% points. Its count includes its share of the bonds, so a formally empty shell has one too.", "What a shell has below the lowest energy that is counted, as in the 2s bands of N, O and F, is left out, so its count can be short.", "Energies are from the valence-band top, and states are counted down to −12 eV, or −17 for Te 5s. A shell may have gaps between its marks, so its centre is a mean and needn't be a level. Weight in a distant band can pull a mark far out, and the centre too.", "The U lowers the filled states of the shell that it acts on and raises the empty ones, so these figures depend on its size.", "The shares of the highest filled and the lowest empty state are means over any states that are degenerate with them. Those within 0.3 eV can differ, since a flatter band nearby can outweigh that state.", "The rest of the states lies in shells that aren't named, such as most elements' outer s, or in no orbital, as between the atoms. Most metals' empty p shells aren't projected on, so their neighbours' counts and shares take in part of that weight.", "These states are calculated without spin–orbit coupling, which would split Te 5p.", "The remaining notes are on the crystal's structure and ground state.", "In our tests on oxides, the gap in r²SCAN with a U missed measured ones by 0.5 eV on average, and was about as often too wide as too narrow.", "r²SCAN+U can choose the wrong magnetic order, or give one to a crystal that really has none."], "values": {"filled_shells": {"Fe 3d": {"electrons_per_atom": 5.6, "centre_eV": -5.75, "lower_mark_eV": -7.0, "upper_mark_eV": -1.8}, "Te 5s": {"electrons_per_atom": 1.4, "centre_eV": -7.67, "lower_mark_eV": -10.0, "upper_mark_eV": -0.6}, "Te 5p": {"electrons_per_atom": 1.8, "centre_eV": -4.0, "lower_mark_eV": -6.3, "upper_mark_eV": -0.8}, "O 2p": {"electrons_per_atom": 5.1, "centre_eV": -2.61, "lower_mark_eV": -6.2, "upper_mark_eV": -0.6}, "F 2p": {"electrons_per_atom": 5.7, "centre_eV": -3.67, "lower_mark_eV": -5.8, "upper_mark_eV": -1.9}}, "shares_within_0.3_eV_of_the_valence_band_top_percent": {"O 2p": 65, "Te 5p": 10, "Te 5s": 9, "Fe 3d": 9, "F 2p": 4, "the rest": 3}, "shares_within_0.3_eV_of_the_conduction_band_bottom_percent": {"Fe 3d": 89, "O 2p": 6, "Te 5p": 3, "F 2p": 1, "the rest": 1}, "shares_of_the_highest_filled_state_percent": {"O 2p": 70, "Fe 3d": 10, "Te 5p": 9, "Te 5s": 8, "F 2p": 1, "the rest": 3}, "shares_of_the_lowest_empty_state_percent": {"Fe 3d": 89, "Te 5p": 5, "O 2p": 3, "F 2p": 1, "the rest": 2}}, "structure": {"cell": {"a": 5.114, "b": 5.103, "c": 12.835, "beta": 105.42}, "sites": [["Fe", "4e", 0.1102, 0.2458, 0.072], ["Te", "4e", 0.3219, 0.1921, 0.832], ["O", "4e", 0.0762, 0.0787, 0.7031], ["O", "4e", 0.1221, 0.0651, 0.929], ["O", "4e", 0.4565, 0.11, 0.1569], ["F", "4e", 0.2372, 0.5627, 0.0099]], "relaxed_in": "r²SCAN+U (U = 2.5 eV on Fe)", "starting_structure": "a measured one from the Crystallography Open Database"}, "ground_state": {"method": "r²SCAN+U", "program": "our DFT code", "energy_above_hull_meV_per_atom": 0, "magnetic_order": "antiferromagnetic"}, "run_times": {"this_property": ["Our DFT code, r²SCAN+U single point with density of states (24 atoms, 75 k-points, 605-point k-mesh for the density of states, spin-polarised): 2.6 min on 16 vCPUs (AMD EPYC)."]}}